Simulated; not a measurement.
{"formula": "CsLiPtBr6", "space_group": "P312", "property": "effective masses", "method": {"name": "r²SCAN+rVV10 without spin–orbit coupling or phonons, as the bare bands' conductivity masses, averaged over each edge's carriers at 300 K", "program": "The DFT code and BoltzTraP2 26.3.1"}, "notes": ["A carrier's mass is the harmonic mean over directions.", "The distance to the next band is the least at one k-point, among the states within 0.1 eV of the edge.", "Spin–orbit coupling on its heavy atoms can change the masses markedly.", "Coordinates of k are in the reciprocal axes of the conventional cell.", "The remaining notes are on the crystal's structure and ground state.", "In our tests on compounds of Rh, Ir, Pd, Pt or Au with oxygen or a halogen, the gap in r²SCAN+rVV10 was typically 30 to 50% narrower than HSE06's, which may itself be too wide.", "With spin–orbit coupling a gap in r²SCAN+rVV10 is usually too narrow, so it needn't be nearer the real one than the gap without."], "caution": "Some of these results are doubtful; see the notes after them.", "structure": {"cell": {"a": 6.644, "c": 8.14}, "sites": [["Cs", "1a", 0, 0, 0], ["Li", "1d", "1/3", "2/3", 0.5], ["Pt", "1f", "2/3", "1/3", 0.5], ["Br", "6l", 0.37, 0.0215, 0.6768]], "relaxed_in": "r²SCAN+rVV10", "starting_structure": "a calculated one from the Alexandria database"}, "values": {"electron_mass_mₑ": 5.3, "electron_masses_by_direction_mₑ": {"in the ab plane": 5.0, "along c": 6.0}, "electron_density_of_states_mass_mₑ": 11, "effective_density_of_conduction_states_at_300_K_per_cm3": 9.3e+20, "conduction_bottom_at": "near k = (0.4, −0.2, 0.36)", "distance_to_the_next_conduction_band_eV": 0.03, "hole_mass_mₑ": 8.6, "hole_masses_by_direction_mₑ": {"in the ab plane": 7.4, "along c": 12}, "hole_density_of_states_mass_mₑ": 10, "effective_density_of_valence_states_at_300_K_per_cm3": 8.2e+20, "valence_top_at": "near k = (0.67, −0.33, 0.07)", "distance_to_the_next_valence_band_eV": 0.0}, "ground_state": {"method": "r²SCAN+rVV10", "program": "dft", "energy_above_hull_meV_per_atom": 90, "magnetic_order": "none"}, "notes_on_the_results": {"notes": ["The conduction band comes within 0.02 eV of its bottom at a point near k = (0.67, −0.33, 0.07) too."], "on_the_method": {"known_error": "We have no test on bands as narrow as its electrons' and holes', whose masses depend strongly on the functional, and whose real carriers often hop as small polarons."}}, "run_times": {"this_property": ["r²SCAN+rVV10 single point with band energies, 3 runs (9 atoms, 48 k-points): from 8 s (bands at 2 k-points) to 21 s (bands at 20 k-points) on 4 vCPUs (Intel Xeon), summing to 45 s.", "r²SCAN+rVV10 single point with band energies, 3 runs (9 atoms, 48 k-points): from 12 s (bands at 207 k-points) to 43 s (bands at 320 k-points) on 16 vCPUs (Intel Xeon), summing to 72 s.", "BoltzTraP2, band interpolation and Boltzmann transport (9 atoms, 7 bands, 227 irreducible k-points): 4 s on 4 vCPUs (AMD EPYC).", "Together these used 22 vCPU-minutes."]}}